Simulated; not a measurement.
{"title": "Later ligand exchange, on amorphous SiO₂ with 4.1 OH per nm²: first NiCp₂ binds at O–H and loses Cp as CpH; and in this step the grafted group loses Cp as CpH to another O–H", "sort": "later ligand exchange", "process": "Steps of this sort occur in a precursor's half-cycle of atomic layer deposition. These molecules and this surface are one of many combinations that were calculated for comparison, and need not be a working process.", "equation": "O–H* + O–Ni(C₅H₅)* → (O)₂Ni* + CpH", "notation": "A star marks what is bound to the surface. The atoms before a grafted atom count the surface's hydrogens that its ligands have taken, and it may be bonded to more. Cp is cyclopentadienyl.", "surface": "amorphous SiO₂ with 4.1 OH per nm², carrying the product of O–H* + NiCp₂ → O–Ni(C₅H₅)* + CpH. Its Ni atom is bonded to one O and one OH of the face's own", "molecules": ["NiCp₂, bis(cyclopentadienyl)nickel", "CpH, cyclopentadiene"], "series": [{"series": "on amorphous SiO₂ with 4.1 OH per nm²: first M(C₅H₅)₂ binds at O–H and loses Cp as CpH; and in this step the grafted group loses Cp as CpH to another O–H", "what_changes": "the central atom M", "here": "Ni"}, {"series": "on amorphous SiO₂ with 4.1 OH per nm²: first NiL₂ binds at O–H and loses L as HL; and in this step the grafted group loses L as HL to another O–H", "what_changes": "the ligand L", "here": "Cp"}], "method": {"slab": "The slab was cut from a glass that the learned potential PET-MAD-S 1.6 quenched from the melt, and that r²SCAN+rVV10 relaxed to zero stress. Its lower part is held, and the cut bonds there are capped with H or OH. That potential chose which silanols to condense, and annealed the top, and r²SCAN+rVV10 then chose among several forms. This is one patch of 1.5 nm² of one glass, whose sites differ from each other and from other patches'. It has strained small rings, and hollows about 5 Å deep. The first exchange was kept to silanols with another Si's within 3.2 Å, so that a second is in reach. For this record DFT relaxed all but the 34 held atoms of the slab's 111 (NiSi₂₉C₅H₁₆O₆₀), in a periodic cell of 12.05 by 12.04 Å at 91° (1.45 nm²) that is 25 Å high.", "dft": "Plane-wave PAW DFT in our DFT code, with a cutoff of 540 eV (around which the plane waves fade out), the Γ point alone, Gaussian smearing of 0.01 eV and a dipole correction. Each gas is one molecule in a box, at the same cutoff. Structures were converged on r²SCAN+rVV10's own forces, to 0.03 eV/Å unless a doubt says otherwise, by our optimiser, in which a learned potential only chooses the next point. Each energy is then a single point with a search for lower electronic states, magnetic ones included. The values in HSE06-D3(BJ), rev-vdW-DF2, RPBE and ωB97M-V are such single points on r²SCAN+rVV10's structures, and not those methods' own minima or saddles. RPBE has no dispersion term, so can put a state that dispersion binds, as it does a large adsorbed molecule, far too high.", "search": "Paths were searched with the potential PET-MAD (PET-MAD-S 1.6, learned from r²SCAN without spin), with D3(BJ) added. From 6 choices of reacting atoms it relaxed 215 poses with the bonds half made, tried to climb from 32 of them to saddles, and drove the bonds from 20 other starts, and found 52 paths, repeats included. The choices were of these sorts: at an OH bonded to one Ni and one Si, with that group's own hydrogen; at an OH bonded to one Si, with that group's own hydrogen; at an OH bonded to one Ni and one Si, with the proton of a neighbour, an OH bonded to one Si. A second learned potential made 191 further searches for saddles. The path that is given began as the second potential's proposal. 6 of the lowest paths were then tried in DFT. The record gives one that runs downhill from the gas if there is one, and otherwise the lowest, preferring those without side reactions. Each saddle has a negative curvature in DFT, and was followed down on both sides. A lower path, or another reaction altogether, may exist. For the product, DFT also began from a like step's form, with this step's elements put in and relaxed on a learned potential.", "zero_point_terms": "They are harmonic, from the vibrations of 14 atoms at and around the reacting bonds, with all the others held. Each is for r²SCAN+rVV10's own states, and needn't suit a method whose value is between others.", "warnings": "The optimiser's points go through the program's interface for dynamics, which can warn of a trajectory's energy whenever the search jumps to an unrelated structure. A real change of electronic state at a given structure shows against its single point, and is then listed as a doubt."}, "known_errors": ["This sort of step missed our check against measurements. Against 4 measured apparent activation energies, of silanes with silica's OH and of water with Al–CH₃, with zero-point terms added, r²SCAN+rVV10 was off by 0.27 eV on average (31% of their mean size), and too low in 2. On the same structures the error was 0.26 eV (30%) in HSE06-D3(BJ), 0.28 eV (33%) in rev-vdW-DF2, 0.48 eV (56%) in RPBE. Of 5 differences over 0.3 eV between those cases, r²SCAN+rVV10 had the right sign in 3, and was off by 0.45 eV (55%) on average. One reference was measured in supercritical CO₂, and one is our slope through two measured rates. No barrier of a metal precursor, or on a nitride, was checked. As a rough test of energies, one molecule's ligand exchanges in r²SCAN+rVV10 released this share of a whole cycle's measured heat, which includes the film's condensation: 72% for Al₂O₃.", "In 97 random steps of this kind, searched with one potential, a second search with twice the tries found a path more than 0.1 eV lower, or one with no barrier, in 16, where barriers averaged 0.9 eV. Three slower ones hadn't ended, and neither search can find a mechanism that wasn't among its routes.", "On our structures, mostly of non-metals, VASP's single points repeated 133 of r²SCAN+rVV10's barriers to 0.008 eV on average (1% of their mean size), and 159 reaction energies to 0.012 eV (1%). A finer k-mesh moved such values by under 0.01 eV on average (under 1%), and by 0.17 eV at most.", "Energies are electronic ones, extrapolated to no smearing, with no zero-point, thermal or entropy terms and no spin–orbit coupling. They hold for this slab and coverage, and the slab's size wasn't varied for this case."], "doubts": ["Some of these results are doubtful; see the notes after them."], "reacting_bonds": {"site_and_mechanism": "at an OH bonded to one Ni and one Si, with that group's own hydrogen", "bonds_to_form": ["H97–C103"], "bonds_to_break": ["O96–H97"], "bonds_free_to_break_or_stay": ["Ni101–C102", "Ni101–C103", "Ni101–C104", "Ni101–C105", "Ni101–C106"]}, "outcome": "One saddle was found on the path. The path's largest rise is from the surface before the step to the products apart.", "values": [{"quantity": "barrier", "definition": "The energy of the saddle less that of the surface before the step. The path itself starts 0.74 eV above the latter, and no barrier between those two was calculated.", "eV": {"r²SCAN+rVV10": 1.2, "HSE06-D3(BJ)": 1.24, "rev-vdW-DF2": 1.28, "RPBE": 1.36, "ωB97M-V": 1.38}, "agreement": "The slab's 4 methods with dispersion span 0.18 eV, or 15% of r²SCAN+rVV10's value.", "zero_point_term_to_add_eV": {"r²SCAN+rVV10": -0.13}}, {"quantity": "reverse barrier", "definition": "The energy of the saddle less that of the path's end.", "eV": {"r²SCAN+rVV10": 0.55, "HSE06-D3(BJ)": 0.54, "rev-vdW-DF2": 0.61, "RPBE": 0.52, "ωB97M-V": 0.65}, "agreement": "The slab's 4 methods with dispersion span 0.11 eV, or 20% of r²SCAN+rVV10's value.", "zero_point_term_to_add_eV": {"r²SCAN+rVV10": -0.14}}, {"quantity": "largest rise", "definition": "Each method's own largest rise from one state to a later one, between the reactants and the products, among the states that it calculated. In r²SCAN+rVV10 it's from the surface before the step to the products apart.", "eV": {"r²SCAN+rVV10": 1.99, "HSE06-D3(BJ)": 1.93, "rev-vdW-DF2": 1.78, "RPBE": 1.36, "ωB97M-V": 1.94}, "agreement": "The slab's 4 methods with dispersion span 0.21 eV, or 11% of r²SCAN+rVV10's value.", "zero_point_term_to_add_eV": {"r²SCAN+rVV10": -0.05}}, {"quantity": "reaction energy", "definition": "The energy of the products apart less that of the surface before the step. It's negative where the step releases energy. The surface after was relaxed from this path's end, and may not be in its lowest form.", "eV": {"r²SCAN+rVV10": 1.99, "HSE06-D3(BJ)": 1.93, "rev-vdW-DF2": 1.78, "RPBE": 0.9, "ωB97M-V": 1.94}, "agreement": "The slab's 4 methods with dispersion agree on the sign, and span 0.21 eV, or 11% of r²SCAN+rVV10's value. RPBE, without dispersion, has the same sign as r²SCAN+rVV10.", "zero_point_term_to_add_eV": {"r²SCAN+rVV10": -0.05}}, {"quantity": "reaction energy to the lowest product found", "definition": "The same equation's energy, to the lowest product found, which DFT relaxed from a form that this or a like step had reached. This case's series take this value. In it O99 is bonded to Si79 and Ni101; Ni101 is bonded to O99, O98 and O96. It's the lower of the two in r²SCAN+rVV10, but in RPBE the product of the plain reaction energy lies lower.", "eV": {"r²SCAN+rVV10": 1.64, "HSE06-D3(BJ)": 1.57, "rev-vdW-DF2": 1.75, "RPBE": 1.07, "ωB97M-V": 1.51}, "agreement": "The slab's 4 methods with dispersion agree on the sign, and span 0.24 eV, or 15% of r²SCAN+rVV10's value. RPBE, without dispersion, has the same sign as r²SCAN+rVV10."}, {"quantity": "reaction energy before anything leaves", "definition": "The energy of the path's end less that of the surface before the step.", "eV": {"r²SCAN+rVV10": 0.65, "HSE06-D3(BJ)": 0.7, "rev-vdW-DF2": 0.68, "RPBE": 0.84, "ωB97M-V": 0.73}, "agreement": "The slab's 4 methods with dispersion agree on the sign, and span 0.08 eV, or 12% of r²SCAN+rVV10's value. RPBE, without dispersion, has the same sign as r²SCAN+rVV10.", "zero_point_term_to_add_eV": {"r²SCAN+rVV10": 0.01}}, {"quantity": "desorption energy of what leaves", "definition": "The energy of the products apart less that of the path's end. It includes the surface's relaxation afterwards, and no barrier to it was searched for.", "eV": {"r²SCAN+rVV10": 1.34, "HSE06-D3(BJ)": 1.23, "rev-vdW-DF2": 1.11, "RPBE": 0.06, "ωB97M-V": 1.21}, "agreement": "The slab's 4 methods with dispersion agree on the sign, and span 0.23 eV, or 17% of r²SCAN+rVV10's value. RPBE, without dispersion, has the same sign as r²SCAN+rVV10.", "zero_point_term_to_add_eV": {"r²SCAN+rVV10": -0.06}}], "rate_constants": {"about": "log₁₀ of rates in s⁻¹ over one saddle at one site, by harmonic transition-state theory. Each takes its method's energies, and r²SCAN+rVV10's quantum vibrations of the atoms that the zero-point terms cover, with those under 50 cm⁻¹ raised to that. The spread is that of the methods with dispersion. It isn't the whole error, since tunnelling, other paths, anharmonic motion and the other atoms' entropy are left out. None is given where a barrier is too low for the theory, or from a molecule that the method binds by under 3kT. They haven't been checked against measurements, and aren't rates of growth or etching.", "tables": [{"of": "From the surface before the step over the saddle. The products lie above this saddle, so the whole step can be far slower.", "rates": [{"celsius": 100, "log10_per_second": {"r²SCAN+rVV10": -1.8, "HSE06-D3(BJ)": -2.4, "rev-vdW-DF2": -2.9, "RPBE": -3.9, "ωB97M-V": -4.2}, "spread_in_decades": 2.4}, {"celsius": 200, "log10_per_second": {"r²SCAN+rVV10": 1.3, "HSE06-D3(BJ)": 0.8, "rev-vdW-DF2": 0.4, "RPBE": -0.4, "ωB97M-V": -0.6}, "spread_in_decades": 1.9}, {"celsius": 300, "log10_per_second": {"r²SCAN+rVV10": 3.3, "HSE06-D3(BJ)": 2.9, "rev-vdW-DF2": 2.6, "RPBE": 1.9, "ωB97M-V": 1.7}, "spread_in_decades": 1.6}, {"celsius": 400, "log10_per_second": {"r²SCAN+rVV10": 4.7, "HSE06-D3(BJ)": 4.4, "rev-vdW-DF2": 4.1, "RPBE": 3.5, "ωB97M-V": 3.4}, "spread_in_decades": 1.3}]}, {"of": "Backwards from the path's end over the saddle. The molecule can desorb instead, so this doesn't rank gases by how readily they react.", "rates": [{"celsius": 100, "log10_per_second": {"r²SCAN+rVV10": 7.2, "HSE06-D3(BJ)": 7.4, "rev-vdW-DF2": 6.5, "RPBE": null, "ωB97M-V": 5.8}, "spread_in_decades": 1.6}, {"celsius": 200, "log10_per_second": {"r²SCAN+rVV10": 8.4, "HSE06-D3(BJ)": 8.6, "rev-vdW-DF2": 7.8, "RPBE": null, "ωB97M-V": 7.3}, "spread_in_decades": 1.3}, {"celsius": 300, "log10_per_second": {"r²SCAN+rVV10": 9.2, "HSE06-D3(BJ)": 9.3, "rev-vdW-DF2": 8.8, "RPBE": null, "ωB97M-V": 8.3}, "spread_in_decades": 1.0}, {"celsius": 400, "log10_per_second": {"r²SCAN+rVV10": 9.8, "HSE06-D3(BJ)": 9.9, "rev-vdW-DF2": 9.4, "RPBE": null, "ωB97M-V": 9.0}, "spread_in_decades": 0.9}]}]}, "notes": ["HSE06-D3(BJ)'s values are less sure, since the program warned of the saddle and the path's end (dispersion reference change)."], "states": {"about": "All of these are r²SCAN+rVV10's, unless a key names another method. An atom's number is its place in the cell, and a bonded neighbour is any atom within about 1.3 times the sum of the covalent radii, which at a saddle can be a mere contact. Energies count from the surface before the step, with any arriving gas far away. An imaginary wavenumber is from DFT's curvature along a direction that the optimiser's model gave, so its size is a lower limit. Atoms' moments are Hirshfeld's. A slab's gap and edges are those of the whole thin slab at its k-points, surface states and underside included, so they aren't the material's own. Where a molecule has no bound empty level, its LUMO is a state of its box. The dipole is the whole cell's, and is positive where its positive end is on top.", "in_order": [{"state": "the surface before the step", "is": "a minimum", "energy_eV": 0.0, "lengths_Å": {"H97–C103": 4.22, "O96–H97": 0.98, "Ni101–C102": 2.14, "Ni101–C103": 2.16, "Ni101–C104": 2.15, "Ni101–C105": 2.12, "Ni101–C106": 2.13}, "bonded_neighbours_Å": {"O96": "H97 0.98, Si72 1.63, Ni101 2.08", "H97": "O96 0.98", "Ni101": "O98 1.92, O96 2.08, C105 2.12, C106 2.13, C102 2.14, C104 2.15, C103 2.16", "C102": "H107 1.08, C106 1.42, C103 1.43, Ni101 2.14", "C103": "H108 1.08, C104 1.42, C102 1.43, Ni101 2.16", "C104": "H109 1.08, C103 1.42, C105 1.43, Ni101 2.15", "C105": "H110 1.08, C106 1.42, C104 1.43, Ni101 2.12", "C106": "H111 1.08, C105 1.42, C102 1.42, Ni101 2.13"}, "bader_charges_e": {"O96": -1.45, "H97": 0.65, "Ni101": 1.02, "C102": -0.12, "C103": -0.11, "C104": -0.12, "C105": -0.14, "C106": -0.12}, "moments_muB": {"cell": 2.0, "Ni101": 1.43}, "gap_eV": {"r²SCAN+rVV10": 1.55, "HSE06-D3(BJ)": 3.41}, "band_edges_from_the_vacuum_eV": {"r²SCAN+rVV10": {"highest_filled": -5.09, "lowest_empty": -3.54}, "HSE06-D3(BJ)": {"highest_filled": -5.89, "lowest_empty": -2.49}}, "dipole_e_Å": -0.33}, {"state": "the path's start", "is": "a minimum", "energy_eV": 0.74, "lengths_Å": {"H97–C103": 2.01, "O96–H97": 0.98, "Ni101–C102": 2.85, "Ni101–C103": 3.19, "Ni101–C104": 2.8, "Ni101–C105": 2.07, "Ni101–C106": 2.12}}, {"state": "the saddle", "is": "a saddle", "energy_eV": 1.2, "lengths_Å": {"H97–C103": 1.31, "O96–H97": 1.34, "Ni101–C102": 2.74, "Ni101–C103": 2.93, "Ni101–C104": 2.65, "Ni101–C105": 2.14, "Ni101–C106": 2.23}, "angles_deg": {"O96–H97–C103": 156, "Ni101–C103–H97": 52}, "imaginary_wavenumber_per_cm": 950, "bonded_neighbours_Å": {"O96": "Si72 1.62, Ni101 1.90", "H97": "C103 1.31", "Ni101": "O98 1.81, O96 1.90, C105 2.14, C106 2.23", "C102": "H107 1.08, C106 1.39, C103 1.45", "C103": "H108 1.08, H97 1.31, C104 1.44, C102 1.45", "C104": "H109 1.08, C105 1.40, C103 1.44", "C105": "H110 1.08, C104 1.40, C106 1.45, Ni101 2.14", "C106": "H111 1.08, C102 1.39, C105 1.45, Ni101 2.23"}, "bader_charges_e": {"O96": -1.45, "H97": 0.4, "Ni101": 1.15, "C102": -0.04, "C103": -0.17, "C104": -0.03, "C105": -0.16, "C106": -0.16}, "moments_muB": {"cell": 2.0, "Ni101": 1.56, "C104": 0.14, "O98": 0.12}, "gap_eV": {"r²SCAN+rVV10": 1.95, "HSE06-D3(BJ)": 3.44}, "dipole_e_Å": -0.13}, {"state": "the path's end", "is": "a minimum", "energy_eV": 0.65, "lengths_Å": {"H97–C103": 1.1, "O96–H97": 2.38, "Ni101–C102": 3.21, "Ni101–C103": 2.91, "Ni101–C104": 2.15, "Ni101–C105": 2.17, "Ni101–C106": 2.86}, "bonded_neighbours_Å": {"O96": "Si72 1.59, Ni101 1.80", "H97": "C103 1.10", "Ni101": "O96 1.80, O98 1.81, C104 2.15, C105 2.17", "C102": "H107 1.08, C106 1.35, C103 1.49", "C103": "H97 1.10, H108 1.10, C102 1.49, C104 1.50", "C104": "H109 1.08, C105 1.38, C103 1.50, Ni101 2.15", "C105": "H110 1.08, C104 1.38, C106 1.46, Ni101 2.17", "C106": "H111 1.08, C102 1.35, C105 1.46"}, "bader_charges_e": {"O96": -1.45, "H97": 0.09, "Ni101": 1.17, "C102": -0.05, "C103": -0.01, "C104": -0.1, "C105": -0.12, "C106": -0.06}, "moments_muB": {"cell": 2.0, "Ni101": 1.55, "O98": 0.15, "O96": 0.14}, "gap_eV": {"r²SCAN+rVV10": 2.0, "HSE06-D3(BJ)": 3.72}, "dipole_e_Å": -0.24}, {"state": "the surface after the step", "is": "a minimum", "bonded_neighbours_Å": {"O96": "Si72 1.62, Ni101 1.72", "Ni101": "O96 1.72, O98 1.73"}, "bader_charges_e": {"O96": -1.38, "Ni101": 1.15}, "moments_muB": {"cell": 2.0, "Ni101": 1.57, "O96": 0.21, "O98": 0.18}, "gap_eV": {"r²SCAN+rVV10": 2.27, "HSE06-D3(BJ)": 4.63}, "band_edges_from_the_vacuum_eV": {"r²SCAN+rVV10": {"highest_filled": -7.31, "lowest_empty": -5.03}, "HSE06-D3(BJ)": {"highest_filled": -8.52, "lowest_empty": -3.89}}, "dipole_e_Å": -0.2}, {"state": "the leaving gas", "is": "a molecule of C₅H₆", "lengths_Å": {"H97–C103": 1.1}, "bonded_neighbours_Å": {"H97": "C103 1.10", "C102": "H107 1.08, C106 1.35, C103 1.50", "C103": "H97 1.10, H108 1.10, C104 1.50, C102 1.50", "C104": "H109 1.08, C105 1.35, C103 1.50", "C105": "H110 1.08, C104 1.35, C106 1.46", "C106": "H111 1.08, C102 1.35, C105 1.46"}, "bader_charges_e": {"H97": 0.03, "C102": -0.05, "C103": 0.02, "C104": -0.05, "C105": -0.04, "C106": -0.04}, "homo_lumo_gap_eV": {"r²SCAN+rVV10": 4.15, "HSE06-D3(BJ)": 5.0}}]}, "structures": {"about": "Positions in Å of the reacting groups and the atoms that hold them, with the vacuum along +z. The slab is periodic in its plane, so two bonded atoms may be printed a cell apart. The minima and saddles are r²SCAN+rVV10's.", "the path's start": "Si72 8.46 6.65 14.68; O96 7.33 6.13 15.77; H97 6.54 6.71 15.81; O98 7.52 2.97 16.07; Ni101 6.45 4.41 16.36; C102 4.70 6.53 17.14; C103 4.53 6.90 15.79; C104 4.37 5.73 15.03; C105 4.44 4.61 15.90; C106 4.65 5.11 17.24; H107 4.87 7.21 17.96; H108 4.54 7.91 15.41; H109 4.26 5.68 13.96; H110 4.13 3.60 15.65; H111 4.54 4.55 18.15", "the saddle": "Si72 8.43 6.64 14.69; O96 7.27 6.18 15.72; H97 6.05 6.70 15.48; O98 7.45 2.95 16.08; Ni101 6.52 4.50 16.18; C102 4.53 6.29 16.77; C103 4.74 6.70 15.40; C104 4.63 5.50 14.61; C105 4.50 4.40 15.47; C106 4.43 4.91 16.83; H107 4.55 6.96 17.63; H108 4.49 7.69 15.03; H109 4.71 5.45 13.54; H110 4.34 3.37 15.17; H111 4.27 4.31 17.71", "the path's end": "Si72 8.44 6.64 14.72; O96 7.36 6.17 15.79; H97 5.26 7.17 15.25; O98 7.32 2.97 16.08; Ni101 6.52 4.60 16.01; C102 3.69 6.09 16.30; C103 4.47 6.43 15.07; C104 4.97 5.11 14.60; C105 4.48 4.12 15.43; C106 3.71 4.75 16.50; H107 3.22 6.83 16.94; H108 3.81 6.87 14.31; H109 5.46 4.95 13.64; H110 4.53 3.05 15.25; H111 3.24 4.22 17.32"}, "notes_on_the_results": {"doubts": ["The path's start lies 0.74 eV above the surface before the step. No path up to it was converged, so a higher saddle may lie there.", "Another proposed path, which might be lower, came to nothing in DFT. The path has a hump, at which no saddle was found.", "The path starts where Ni101–C102, Ni101–C103 and Ni101–C104 parted already. No path up to there was converged, so a higher saddle may come first."]}, "run_times": ["search for the lowest product with the learned potential PET-MAD and D3(BJ), 2 runs (111 to 122 atoms): 673 to 704 s each on 16 vCPUs (AMD EPYC).", "first guesses at the step's saddles with the learned potential PET-MAD and D3(BJ), 2 runs (111 to 122 atoms): 483 to 816 s each on 16 vCPUs (AMD EPYC).", "relaxations with a learned potential, and not DFT, 2 runs (100 to 111 atoms): 22 to 64 s each on one shared H100.", "checks of the proposed structures with the learned potential PET-MAD and D3(BJ), 3 runs (111 to 122 atoms): 110 to 273 s each on 8 vCPUs (AMD EPYC, Intel Xeon).", "r²SCAN+rVV10 relaxation in our DFT code, with the learned potential PET-MAD choosing the steps, 19 runs (100 to 111 atoms): 56 to 787 s each on 16 vCPUs (AMD EPYC, AMD EPYC 9755, Intel Xeon, Intel Xeon Platinum 8488C).", "r²SCAN+rVV10 single point in our DFT code, with a search for lower electronic states, 19 runs (100 to 111 atoms): 40 to 368 s each on 16 vCPUs (AMD EPYC, AMD EPYC 9755, Intel Xeon).", "r²SCAN+rVV10 relaxation of a molecule in our DFT code, with the learned potential PET-MAD choosing the steps (21 atoms): 54 s on 16 vCPUs (AMD EPYC).", "r²SCAN+rVV10 single point of a molecule in our DFT code, with a search for lower electronic states (21 atoms): 27 s on 16 vCPUs (AMD EPYC).", "search for the step's paths with the learned potential PET-MAD and D3(BJ) (111 atoms): 4,229 s on 16 vCPUs (AMD EPYC).", "searches for saddles and their ends with a learned potential, and not DFT, 3 runs (111 atoms): 32 to 287 s each on one shared H100.", "turning groups about their bonds, with no energies: 2 s on 4 vCPUs (Intel Xeon).", "r²SCAN+rVV10 search for saddles and their ends in our DFT code, with the learned potential PET-MAD choosing the steps (111 atoms): 9,904 s on 16 vCPUs (AMD EPYC).", "r²SCAN+rVV10 relaxation of a molecule in our DFT code, with the learned potential PET-MAD choosing the steps, 2 runs (11 atoms): 43 to 49 s each on 8 vCPUs (AMD EPYC, Intel Xeon).", "r²SCAN+rVV10 single point of a molecule in our DFT code, with a search for lower electronic states, 2 runs (11 atoms): 64 to 71 s each on 8 vCPUs (AMD EPYC, AMD EPYC 9755).", "rev-vdW-DF2 single point in our DFT code, with a search for lower electronic states, 2 runs (100 to 111 atoms): 103 to 123 s each on 16 vCPUs (AMD EPYC 9755, Intel Xeon).", "RPBE single point in our DFT code, with a search for lower electronic states, 2 runs (100 to 111 atoms): 51 to 65 s each on 16 vCPUs (AMD EPYC, AMD EPYC 9755).", "HSE06-D3(BJ) single point in our DFT code, with a search for lower electronic states, 2 runs (100 to 111 atoms): 18 to 25 s each on one H100.", "ωB97M-V single point in our DFT code, with a search for lower electronic states, 2 runs (100 to 111 atoms): 41 to 44 s each on one H100.", "rev-vdW-DF2 single point of a molecule in our DFT code, with a search for lower electronic states (11 atoms): 25 s on 8 vCPUs (AMD EPYC 9755).", "RPBE single point of a molecule in our DFT code, with a search for lower electronic states (11 atoms): 11 s on 8 vCPUs (AMD EPYC 9755).", "HSE06-D3(BJ) single point of a molecule in our DFT code, with a search for lower electronic states (11 atoms): 27 s on 8 vCPUs (AMD EPYC).", "ωB97M-V single point of a molecule in our DFT code, with a search for lower electronic states (11 atoms): 73 s on 8 vCPUs (AMD EPYC).", "rev-vdW-DF2 single points on 3 structures in our DFT code, with a search for lower electronic states (111 atoms): 253 s on 16 vCPUs (Intel Xeon).", "RPBE single points on 3 structures in our DFT code, with a search for lower electronic states (111 atoms): 170 s on 16 vCPUs (AMD EPYC 9755).", "HSE06-D3(BJ) single points on 3 structures in our DFT code, with a search for lower electronic states (111 atoms): 59 s on one H100.", "ωB97M-V single points on 3 structures in our DFT code, with a search for lower electronic states (111 atoms): 134 s on one H100.", "r²SCAN+rVV10 force constants by finite differences in our DFT code, 4 runs (100 to 111 atoms): 542 to 3,017 s each on 16 vCPUs (AMD EPYC, Intel Xeon).", "r²SCAN+rVV10 force constants by finite differences in our DFT code (11 atoms): 251 s on 8 vCPUs (AMD EPYC)."]}